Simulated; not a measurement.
{"material": "amorphous Y₀.₆Ti₀.₄O₁.₇ on 4H-SiC", "family": "amorphous insulators on GaN and silicon carbide", "design": {"channel": "4H-SiC", "host": "Y", "guest": "Ti", "share": 0.4, "nitrogen": 0}, "what": "one periodic stack of amorphous Y₀.₆Ti₀.₄O₁.₇ and 4H-SiC(0001), with two interfaces", "formula": "Ti13Y20C120H24O68Si120", "method": "Quenched from the melt with the learned potential PET-MAD, and partly relaxed in r²SCAN with the channel's inner planes held. The barriers use this stack's line-up, HSE06 edges for the channel, and dielectric-dependent PBE0 edges for the vibrating glass. The channel is two mirrored halves, whose backs are capped with hydrogen and face each other across a gap.", "check_against_measurements": {"summary": "Barriers for holes were compared with 18 photoemission values from three groups, mostly of simple oxides on GaN. A change of insulator within one group's values was 0.63 eV off, against 1.03 eV for predicting no change, but among the metal oxides alone it was hardly better than predicting no change. Barriers for electrons failed the same check (1.6 eV off, no better than no change), and oxynitrides, the interface's own dipole and the other properties are unchecked.", "properties": {"barrier for holes": {"bar": "missed, with an error in a change of 0.63 eV, where 0.5 was allowed and predicting no change gives 1.03", "least_change_taken_as_resolved": "0.65 eV"}}, "failed": {"barrier for electrons": "an error in a change of 1.63 eV, against a bar of 0.50 and 1.60 for predicting no change"}}, "known_limit": "Against 12 measured cases on GaN and SiC, ten of this method's conduction edges were within about 0.8 eV, as often high as low. MgO's was about 3 eV too low, and that of an oxide of Al and Ti 1.5 eV too high. So a change in the barrier for electrons between insulators was no better than predicting none.", "caveats": ["By our own rule, a cell is partly crystallised if its cations' strongest Bragg peak is over half a perfect crystal's. Glassy ones have 0.15 to 0.4 of it, and some lie between.", "The hybrid's gaps of these glasses can miss those of real films by about 2 eV either way. Silica's is 9.9 eV against a measured 8.9 (Afanas'ev and Stesmans, 2000), and MgO's barriers on GaN are 2.3 eV for holes and 0.1 for electrons, against a measured 1.2 and 2.8 (Supardan and colleagues, 2019)."], "quench_ps": 13.8, "partly_crystallised": false, "strongest_bragg_peak_of_the_cations": 0.329, "barriers_ev": {"electrons": -0.11, "holes": 2.443}, "r2scan_gap_at_one_k_point_ev": 2.035, "largest_force_left_ev_angstrom": 0.135, "structure_from_learned_potential": {"lattice_angstrom": [[9.228, 5.328, 0.0], [-9.228, 5.328, 0.0], [0.0, 0.0, 43.975]], "sites_fractional": [["Si", 0.0028, 0.5043, 0.6241], ["Si", 0.1694, 0.8414, 0.6256], ["Si", 0.0009, 0.0045, 0.6243], ["Si", 0.1686, 0.3368, 0.6229], ["Si", 0.3339, 0.6724, 0.6241], ["Si", 0.3341, 0.1711, 0.622], ["Si", 0.4975, 0.5017, 0.6228], ["Si", 0.666, 0.8382, 0.6242], ["Si", 0.498, 0.0046, 0.6215], ["Si", 0.6725, 0.3367, 0.6238], ["Si", 0.8321, 0.6672, 0.6257], ["Si", 0.8329, 0.1693, 0.6206], ["C", 0.1677, 0.6731, 0.61], ["C", 0.3325, 0.0034, 0.6085], ["C", 0.1663, 0.1693, 0.6086], ["C", 0.3326, 0.5038, 0.6087], ["C", 0.5008, 0.8378, 0.6089], ["C", 0.5035, 0.3369, 0.6091], ["C", 0.667, 0.6705, 0.6104], ["C", 0.8339, 0.0017, 0.609], ["C", 0.6663, 0.1694, 0.6078], ["C", 0.8356, 0.5044, 0.6094], ["C", 0.9991, 0.8356, 0.6109], ["C", 0.0013, 0.3362, 0.6088], ["Si", 0.1666, 0.6681, 0.5667], ["Si", 0.3327, 0.9999, 0.5658], ["Si", 0.1663, 0.1669, 0.5659], ["Si", 0.3329, 0.5006, 0.566], ["Si", 0.5001, 0.8338, 0.566], ["Si", 0.5009, 0.334, 0.5661], ["Si", 0.667, 0.6676, 0.5667], ["Si", 0.8334, 0.9997, 0.5659], ["Si", 0.6663, 0.1673, 0.5653], ["Si", 0.8338, 0.5012, 0.5665], ["Si", 0.9997, 0.8332, 0.567], ["Si", 0.0005, 0.3341, 0.5659], ["C", 0.1667, 0.5, 0.5517], ["C", 0.3333, 0.8333, 0.5517], ["C", 0.1667, 1.0, 0.5517], ["C", 0.3333, 0.3333, 0.5517], ["C", 0.5, 0.6667, 0.5517], ["C", 0.5, 0.1667, 0.5517], ["C", 0.6667, 0.5, 0.5517], ["C", 0.8333, 0.8333, 0.5517], ["C", 0.6667, 1.0, 0.5517], ["C", 0.8333, 0.3333, 0.5517], ["C", 0.0, 0.6667, 0.5517], ["C", 0.0, 0.1667, 0.5517], ["Si", 0.1667, 0.5, 0.5087], ["Si", 0.3333, 0.8333, 0.5087], ["Si", 0.1667, 1.0, 0.5087], ["Si", 0.3333, 0.3333, 0.5087], ["Si", 0.5, 0.6667, 0.5087], ["Si", 0.5, 0.1667, 0.5087], ["Si", 0.6667, 0.5, 0.5087], ["Si", 0.8333, 0.8333, 0.5087], ["Si", 0.6667, 1.0, 0.5087], ["Si", 0.8333, 0.3333, 0.5087], ["Si", 0.0, 0.6667, 0.5087], ["Si", 0.0, 0.1667, 0.5087], ["C", 0.1667, 0.6667, 0.4943], ["C", 0.3333, 0.0, 0.4943], ["C", 0.1667, 0.1667, 0.4943], ["C", 0.3333, 0.5, 0.4943], ["C", 0.5, 0.8333, 0.4943], ["C", 0.5, 0.3333, 0.4943], ["C", 0.6667, 0.6667, 0.4943], ["C", 0.8333, 0.0, 0.4943], ["C", 0.6667, 0.1667, 0.4943], ["C", 0.8333, 0.5, 0.4943], ["C", 0.0, 0.8333, 0.4943], ["C", 0.0, 0.3333, 0.4943], ["Si", 0.1667, 0.6667, 0.4514], ["Si", 0.3333, 0.0, 0.4514], ["Si", 0.1667, 0.1667, 0.4514], ["Si", 0.3333, 0.5, 0.4514], ["Si", 0.5, 0.8333, 0.4514], ["Si", 0.5, 0.3333, 0.4514], ["Si", 0.6667, 0.6667, 0.4514], ["Si", 0.8333, 0.0, 0.4514], ["Si", 0.6667, 0.1667, 0.4514], ["Si", 0.8333, 0.5, 0.4514], ["Si", 0.0, 0.8333, 0.4514], ["Si", 0.0, 0.3333, 0.4514], ["C", 1.0, 0.5, 0.4372], ["C", 0.1667, 0.8333, 0.4372], ["C", 0.0, 0.0, 0.4372], ["C", 0.1667, 0.3333, 0.4372], ["C", 0.3333, 0.6667, 0.4372], ["C", 0.3333, 0.1667, 0.4372], ["C", 0.5, 0.5, 0.4372], ["C", 0.6667, 0.8333, 0.4372], ["C", 0.5, 1.0, 0.4372], ["C", 0.6667, 0.3333, 0.4372], ["C", 0.8333, 0.6667, 0.4372], ["C", 0.8333, 0.1667, 0.4372], ["Si", 1.0, 0.5, 0.3941], ["Si", 0.1667, 0.8333, 0.3941], ["Si", 0.0, 0.0, 0.3941], ["Si", 0.1667, 0.3333, 0.3941], ["Si", 0.3333, 0.6667, 0.3941], ["Si", 0.3333, 0.1667, 0.3941], ["Si", 0.5, 0.5, 0.3941], ["Si", 0.6667, 0.8333, 0.3941], ["Si", 0.5, 1.0, 0.3941], ["Si", 0.6667, 0.3333, 0.3941], ["Si", 0.8333, 0.6667, 0.3941], ["Si", 0.8333, 0.1667, 0.3941], ["C", 0.1667, 0.6667, 0.3798], ["C", 0.3333, 0.0, 0.3798], ["C", 0.1667, 0.1667, 0.3798], ["C", 0.3333, 0.5, 0.3798], ["C", 0.5, 0.8333, 0.3798], ["C", 0.5, 0.3333, 0.3798], ["C", 0.6667, 0.6667, 0.3798], ["C", 0.8333, 0.0, 0.3798], ["C", 0.6667, 0.1667, 0.3798], ["C", 0.8333, 0.5, 0.3798], ["C", 0.0, 0.8333, 0.3798], ["C", 0.0, 0.3333, 0.3798], ["H", 0.1667, 0.6667, 0.3555], ["H", 0.3333, 0.0, 0.3555], ["H", 0.1667, 0.1667, 0.3555], ["H", 0.3333, 0.5, 0.3555], ["H", 0.5, 0.8333, 0.3555], ["H", 0.5, 0.3333, 0.3555], ["H", 0.6667, 0.6667, 0.3555], ["H", 0.8333, 0.0, 0.3555], ["H", 0.6667, 0.1667, 0.3555], ["H", 0.8333, 0.5, 0.3555], ["H", 0.0, 0.8333, 0.3555], ["H", 0.0, 0.3333, 0.3555], ["Si", 0.0011, 0.5017, 0.999], ["Si", 0.1638, 0.8339, 0.0002], ["Si", 0.9971, 0.9961, 0.9986], ["Si", 0.1666, 0.3374, 0.9992], ["Si", 0.3306, 0.6674, 0.9998], ["Si", 0.329, 0.1645, 0.9985], ["Si", 0.4999, 0.5074, 0.0], ["Si", 0.6665, 0.835, 0.0004], ["Si", 0.5007, 0.9998, 0.0001], ["Si", 0.6705, 0.331, 0.9997], ["Si", 0.8269, 0.6641, 0.9999], ["Si", 0.8351, 0.1675, 0.0003], ["C", 0.1652, 0.6677, 0.0143], ["C", 0.3336, 0.0011, 0.0136], ["C", 0.1645, 0.1667, 0.013], ["C", 0.3323, 0.5019, 0.0144], ["C", 0.4983, 0.8334, 0.014], ["C", 0.5003, 0.3347, 0.0119], ["C", 0.6652, 0.6686, 0.0152], ["C", 0.834, 0.0008, 0.014], ["C", 0.6668, 0.165, 0.0147], ["C", 0.8333, 0.4994, 0.0135], ["C", 0.9963, 0.8312, 0.0143], ["C", 0.9997, 0.3351, 0.014], ["Si", 0.1662, 0.6666, 0.0572], ["Si", 0.3334, 0.0003, 0.057], ["Si", 0.1662, 0.1665, 0.0565], ["Si", 0.3331, 0.5003, 0.0572], ["Si", 0.4994, 0.8332, 0.0572], ["Si", 0.5, 0.3336, 0.0564], ["Si", 0.6664, 0.6671, 0.0576], ["Si", 0.8338, 0.0002, 0.0571], ["Si", 0.6667, 0.1664, 0.0574], ["Si", 0.8336, 0.5, 0.0569], ["Si", 0.9992, 0.833, 0.057], ["Si", 0.0, 0.3338, 0.057], ["C", 0.1667, 0.5, 0.0714], ["C", 0.3333, 0.8333, 0.0714], ["C", 0.1667, 1.0, 0.0714], ["C", 0.3333, 0.3333, 0.0714], ["C", 0.5, 0.6667, 0.0714], ["C", 0.5, 0.1667, 0.0714], ["C", 0.6667, 0.5, 0.0714], ["C", 0.8333, 0.8333, 0.0714], ["C", 0.6667, 1.0, 0.0714], ["C", 0.8333, 0.3333, 0.0714], ["C", 0.0, 0.6667, 0.0714], ["C", 0.0, 0.1667, 0.0714], ["Si", 0.1667, 0.5, 0.1145], ["Si", 0.3333, 0.8333, 0.1145], ["Si", 0.1667, 1.0, 0.1145], ["Si", 0.3333, 0.3333, 0.1145], ["Si", 0.5, 0.6667, 0.1145], ["Si", 0.5, 0.1667, 0.1145], ["Si", 0.6667, 0.5, 0.1145], ["Si", 0.8333, 0.8333, 0.1145], ["Si", 0.6667, 1.0, 0.1145], ["Si", 0.8333, 0.3333, 0.1145], ["Si", 0.0, 0.6667, 0.1145], ["Si", 0.0, 0.1667, 0.1145], ["C", 0.1667, 0.6667, 0.1289], ["C", 0.3333, 0.0, 0.1289], ["C", 0.1667, 0.1667, 0.1289], ["C", 0.3333, 0.5, 0.1289], ["C", 0.5, 0.8333, 0.1289], ["C", 0.5, 0.3333, 0.1289], ["C", 0.6667, 0.6667, 0.1289], ["C", 0.8333, 0.0, 0.1289], ["C", 0.6667, 0.1667, 0.1289], ["C", 0.8333, 0.5, 0.1289], ["C", 0.0, 0.8333, 0.1289], ["C", 0.0, 0.3333, 0.1289], ["Si", 0.1667, 0.6667, 0.1718], ["Si", 0.3333, 0.0, 0.1718], ["Si", 0.1667, 0.1667, 0.1718], ["Si", 0.3333, 0.5, 0.1718], ["Si", 0.5, 0.8333, 0.1718], ["Si", 0.5, 0.3333, 0.1718], ["Si", 0.6667, 0.6667, 0.1718], ["Si", 0.8333, 0.0, 0.1718], ["Si", 0.6667, 0.1667, 0.1718], ["Si", 0.8333, 0.5, 0.1718], ["Si", 0.0, 0.8333, 0.1718], ["Si", 0.0, 0.3333, 0.1718], ["C", 1.0, 0.5, 0.186], ["C", 0.1667, 0.8333, 0.186], ["C", 0.0, 0.0, 0.186], ["C", 0.1667, 0.3333, 0.186], ["C", 0.3333, 0.6667, 0.186], ["C", 0.3333, 0.1667, 0.186], ["C", 0.5, 0.5, 0.186], ["C", 0.6667, 0.8333, 0.186], ["C", 0.5, 1.0, 0.186], ["C", 0.6667, 0.3333, 0.186], ["C", 0.8333, 0.6667, 0.186], ["C", 0.8333, 0.1667, 0.186], ["Si", 1.0, 0.5, 0.229], ["Si", 0.1667, 0.8333, 0.229], ["Si", 0.0, 0.0, 0.229], ["Si", 0.1667, 0.3333, 0.229], ["Si", 0.3333, 0.6667, 0.229], ["Si", 0.3333, 0.1667, 0.229], ["Si", 0.5, 0.5, 0.229], ["Si", 0.6667, 0.8333, 0.229], ["Si", 0.5, 1.0, 0.229], ["Si", 0.6667, 0.3333, 0.229], ["Si", 0.8333, 0.6667, 0.229], ["Si", 0.8333, 0.1667, 0.229], ["C", 0.1667, 0.6667, 0.2434], ["C", 0.3333, 0.0, 0.2434], ["C", 0.1667, 0.1667, 0.2434], ["C", 0.3333, 0.5, 0.2434], ["C", 0.5, 0.8333, 0.2434], ["C", 0.5, 0.3333, 0.2434], ["C", 0.6667, 0.6667, 0.2434], ["C", 0.8333, 0.0, 0.2434], ["C", 0.6667, 0.1667, 0.2434], ["C", 0.8333, 0.5, 0.2434], ["C", 0.0, 0.8333, 0.2434], ["C", 0.0, 0.3333, 0.2434], ["H", 0.1667, 0.6667, 0.2677], ["H", 0.3333, 0.0, 0.2677], ["H", 0.1667, 0.1667, 0.2677], ["H", 0.3333, 0.5, 0.2677], ["H", 0.5, 0.8333, 0.2677], ["H", 0.5, 0.3333, 0.2677], ["H", 0.6667, 0.6667, 0.2677], ["H", 0.8333, 0.0, 0.2677], ["H", 0.6667, 0.1667, 0.2677], ["H", 0.8333, 0.5, 0.2677], ["H", 0.0, 0.8333, 0.2677], ["H", 0.0, 0.3333, 0.2677], ["Y", 0.2102, 0.5827, 0.7961], ["O", 0.1622, 0.8412, 0.9634], ["Ti", 0.611, 0.6962, 0.9335], ["O", 0.3279, 0.28, 0.9028], ["O", 0.0031, 0.4925, 0.6605], ["O", 0.6689, 0.345, 0.7876], ["Ti", 0.8171, 0.5581, 0.7626], ["O", 0.1623, 0.7083, 0.914], ["O", 0.0167, 0.1459, 0.8845], ["O", 0.9305, 0.0636, 0.825], ["O", 0.1701, 0.451, 0.9026], ["O", 0.4989, 0.0076, 0.7865], ["O", 0.6593, 0.8326, 0.9635], ["O", 0.7849, 0.803, 0.9072], ["O", 0.9057, 0.6473, 0.883], ["Y", 0.4968, 0.3832, 0.8115], ["O", 0.8083, 0.3057, 0.8439], ["O", 0.2149, 0.7787, 0.7762], ["O", 0.7823, 0.1748, 0.7807], ["O", 0.6906, 0.339, 0.6607], ["Y", 0.2951, 0.9939, 0.799], ["O", 0.5038, 0.5241, 0.9626], ["O", 0.9065, 0.7421, 0.75], ["O", 0.9951, 0.9873, 0.9614], ["O", 0.0806, 0.1353, 0.7693], ["Y", 0.5649, 0.1222, 0.8658], ["O", 0.9855, 0.2123, 0.7079], ["Ti", 0.1701, 0.5631, 0.9354], ["O", 0.1389, 0.9754, 0.9054], ["O", 0.5577, 0.5862, 0.7188], ["Ti", 0.8292, 0.3443, 0.8041], ["O", 0.1664, 0.3496, 0.9623], ["O", 0.7277, 0.892, 0.781], ["O", 0.0912, 0.6784, 0.716], ["O", 0.8079, 0.6558, 0.9632], ["O", 0.0135, 0.5071, 0.9613], ["Y", 0.3934, 0.489, 0.8819], ["Y", 0.9734, 0.7835, 0.9313], ["Y", 0.6221, 0.4563, 0.6918], ["O", 0.6917, 0.1164, 0.7129], ["O", 0.3485, 0.9428, 0.8747], ["Y", 0.2077, 0.1203, 0.8633], ["O", 0.6666, 0.8617, 0.6617], ["O", 0.2667, 0.3218, 0.717], ["O", 0.3421, 0.6765, 0.6606], ["O", 0.1665, 0.0393, 0.7095], ["O", 0.159, 0.5862, 0.8426], ["O", 0.7158, 0.0919, 0.903], ["Ti", 0.7395, 0.6442, 0.8757], ["O", 0.5814, 0.507, 0.8519], ["O", 0.8146, 0.1629, 0.6583], ["Y", 0.136, 0.7532, 0.8652], ["O", 0.8267, 0.6611, 0.6636], ["O", 0.1049, 0.9064, 0.8293], ["Y", 0.546, 0.6628, 0.7621], ["O", 0.7801, 0.787, 0.847], ["Y", 0.5109, 0.3442, 0.9365], ["Ti", 0.656, 0.0172, 0.6783], ["O", 0.4879, 0.7012, 0.9079], ["Ti", 0.1088, 0.1798, 0.6896], ["Y", 0.0538, 0.3483, 0.8584], ["Ti", 0.6738, 0.1447, 0.9392], ["Y", 0.1231, 0.1746, 0.931], ["Ti", 0.2563, 0.7667, 0.7359], ["O", 0.4898, 0.4968, 0.6597], ["Y", 0.8829, 0.834, 0.8038], ["O", 0.3204, 0.6642, 0.9624], ["O", 0.1797, 0.8675, 0.6627], ["Ti", 0.5928, 0.9214, 0.8034], ["O", 0.8265, 0.1658, 0.9628], ["O", 0.4506, 0.7319, 0.8015], ["O", 0.6897, 0.5989, 0.787], ["O", 0.6319, 0.9788, 0.8425], ["O", 0.175, 0.3344, 0.6606], ["O", 0.5002, 0.0156, 0.6598], ["O", 0.0293, 0.3445, 0.8038], ["Y", 0.0007, 0.8041, 0.6963], ["O", 0.3729, 0.187, 0.7699], ["Y", 0.3564, 0.5399, 0.6934], ["Y", 0.5798, 0.1718, 0.7486], ["O", 0.945, 0.5353, 0.788], ["Ti", 0.2652, 0.2652, 0.7558], ["Y", 0.8805, 0.3447, 0.6944], ["Y", 0.7978, 0.9736, 0.8743], ["O", 0.511, 0.0049, 0.9616], ["O", 0.6064, 0.5371, 0.9085], ["O", 0.6756, 0.3135, 0.9621], ["O", 0.4797, 0.2274, 0.71], ["O", 0.3226, 0.1604, 0.9607], ["O", 0.3776, 0.9517, 0.7214], ["Ti", 0.3382, 0.0654, 0.6921], ["O", 0.2533, 0.3421, 0.8452], ["O", 0.3304, 0.17, 0.6589], ["O", 0.3315, 0.644, 0.7391], ["O", 0.003, 0.0166, 0.6618], ["Ti", 0.9432, 0.1553, 0.7908], ["O", 0.4131, 0.171, 0.8348], ["Y", 0.3233, 0.9579, 0.9261], ["O", 0.7697, 0.4339, 0.7282], ["O", 0.5341, 0.1726, 0.9133], ["O", 0.3554, 0.4332, 0.7783]]}, "structure_after_r2scan": {"lattice_angstrom": [[9.228, 5.328, 0.0], [-9.228, 5.328, 0.0], [0.0, 0.0, 43.975]], "sites_fractional": [["Si", 0.0029, 0.5019, 0.6242], ["Si", 0.1698, 0.8382, 0.6252], ["Si", 0.0013, 0.0027, 0.6242], ["Si", 0.1695, 0.3347, 0.6228], ["Si", 0.3344, 0.6697, 0.6243], ["Si", 0.3346, 0.1689, 0.6223], ["Si", 0.4988, 0.4995, 0.6227], ["Si", 0.6661, 0.8356, 0.6239], ["Si", 0.498, 0.0024, 0.6215], ["Si", 0.6734, 0.3345, 0.6235], ["Si", 0.833, 0.6653, 0.6257], ["Si", 0.8325, 0.1665, 0.6207], ["C", 0.1681, 0.6705, 0.6101], ["C", 0.3328, 0.0017, 0.6086], ["C", 0.1672, 0.1676, 0.6088], ["C", 0.3337, 0.502, 0.6088], ["C", 0.5007, 0.8358, 0.6091], ["C", 0.5039, 0.3346, 0.6093], ["C", 0.6677, 0.6686, 0.6105], ["C", 0.8343, 0.9998, 0.6091], ["C", 0.6665, 0.1671, 0.6078], ["C", 0.8363, 0.5027, 0.6094], ["C", 0.9998, 0.8339, 0.611], ["C", 0.0014, 0.334, 0.6092], ["Si", 0.1667, 0.6675, 0.5667], ["Si", 0.3329, 0.9997, 0.5657], ["Si", 0.1665, 0.1666, 0.5659], ["Si", 0.3331, 0.5003, 0.566], ["Si", 0.4999, 0.8334, 0.566], ["Si", 0.501, 0.3335, 0.5661], ["Si", 0.6672, 0.6672, 0.5666], ["Si", 0.8334, 0.9994, 0.5659], ["Si", 0.6663, 0.1668, 0.5654], ["Si", 0.834, 0.5009, 0.5664], ["Si", 0.9997, 0.8328, 0.5669], ["Si", 0.0004, 0.3335, 0.5659], ["C", 0.1667, 0.5, 0.5517], ["C", 0.3333, 0.8333, 0.5517], ["C", 0.1667, 1.0, 0.5517], ["C", 0.3333, 0.3333, 0.5517], ["C", 0.5, 0.6667, 0.5517], ["C", 0.5, 0.1667, 0.5517], ["C", 0.6667, 0.5, 0.5517], ["C", 0.8333, 0.8333, 0.5517], ["C", 0.6667, 1.0, 0.5517], ["C", 0.8333, 0.3333, 0.5517], ["C", 0.0, 0.6667, 0.5517], ["C", 0.0, 0.1667, 0.5517], ["Si", 0.1667, 0.5, 0.5087], ["Si", 0.3333, 0.8333, 0.5087], ["Si", 0.1667, 1.0, 0.5087], ["Si", 0.3333, 0.3333, 0.5087], ["Si", 0.5, 0.6667, 0.5087], ["Si", 0.5, 0.1667, 0.5087], ["Si", 0.6667, 0.5, 0.5087], ["Si", 0.8333, 0.8333, 0.5087], ["Si", 0.6667, 1.0, 0.5087], ["Si", 0.8333, 0.3333, 0.5087], ["Si", 0.0, 0.6667, 0.5087], ["Si", 0.0, 0.1667, 0.5087], ["C", 0.1667, 0.6667, 0.4943], ["C", 0.3333, 0.0, 0.4943], ["C", 0.1667, 0.1667, 0.4943], ["C", 0.3333, 0.5, 0.4943], ["C", 0.5, 0.8333, 0.4943], ["C", 0.5, 0.3333, 0.4943], ["C", 0.6667, 0.6667, 0.4943], ["C", 0.8333, 0.0, 0.4943], ["C", 0.6667, 0.1667, 0.4943], ["C", 0.8333, 0.5, 0.4943], ["C", 0.0, 0.8333, 0.4943], ["C", 0.0, 0.3333, 0.4943], ["Si", 0.1667, 0.6667, 0.4514], ["Si", 0.3333, 0.0, 0.4514], ["Si", 0.1667, 0.1667, 0.4514], ["Si", 0.3333, 0.5, 0.4514], ["Si", 0.5, 0.8333, 0.4514], ["Si", 0.5, 0.3333, 0.4514], ["Si", 0.6667, 0.6667, 0.4514], ["Si", 0.8333, 0.0, 0.4514], ["Si", 0.6667, 0.1667, 0.4514], ["Si", 0.8333, 0.5, 0.4514], ["Si", 0.0, 0.8333, 0.4514], ["Si", 0.0, 0.3333, 0.4514], ["C", 1.0, 0.5, 0.4372], ["C", 0.1667, 0.8333, 0.4372], ["C", 0.0, 0.0, 0.4372], ["C", 0.1667, 0.3333, 0.4372], ["C", 0.3333, 0.6667, 0.4372], ["C", 0.3333, 0.1667, 0.4372], ["C", 0.5, 0.5, 0.4372], ["C", 0.6667, 0.8333, 0.4372], ["C", 0.5, 1.0, 0.4372], ["C", 0.6667, 0.3333, 0.4372], ["C", 0.8333, 0.6667, 0.4372], ["C", 0.8333, 0.1667, 0.4372], ["Si", 1.0, 0.5, 0.3941], ["Si", 0.1667, 0.8333, 0.3941], ["Si", 0.0, 0.0, 0.3941], ["Si", 0.1667, 0.3333, 0.3941], ["Si", 0.3333, 0.6667, 0.3941], ["Si", 0.3333, 0.1667, 0.3941], ["Si", 0.5, 0.5, 0.3941], ["Si", 0.6667, 0.8333, 0.3941], ["Si", 0.5, 1.0, 0.3941], ["Si", 0.6667, 0.3333, 0.3941], ["Si", 0.8333, 0.6667, 0.3941], ["Si", 0.8333, 0.1667, 0.3941], ["C", 0.1667, 0.6667, 0.3798], ["C", 0.3333, 0.0, 0.3798], ["C", 0.1667, 0.1667, 0.3798], ["C", 0.3333, 0.5, 0.3798], ["C", 0.5, 0.8333, 0.3798], ["C", 0.5, 0.3333, 0.3798], ["C", 0.6667, 0.6667, 0.3798], ["C", 0.8333, 0.0, 0.3798], ["C", 0.6667, 0.1667, 0.3798], ["C", 0.8333, 0.5, 0.3798], ["C", 0.0, 0.8333, 0.3798], ["C", 0.0, 0.3333, 0.3798], ["H", 0.1667, 0.6667, 0.3555], ["H", 0.3333, 0.0, 0.3555], ["H", 0.1667, 0.1667, 0.3555], ["H", 0.3333, 0.5, 0.3555], ["H", 0.5, 0.8333, 0.3555], ["H", 0.5, 0.3333, 0.3555], ["H", 0.6667, 0.6667, 0.3555], ["H", 0.8333, 0.0, 0.3555], ["H", 0.6667, 0.1667, 0.3555], ["H", 0.8333, 0.5, 0.3555], ["H", 0.0, 0.8333, 0.3555], ["H", 0.0, 0.3333, 0.3555], ["Si", 0.0004, 0.4994, 0.9993], ["Si", 0.164, 0.8319, 0.0003], ["Si", 0.9967, 0.9938, 0.9986], ["Si", 0.1654, 0.3346, 0.9991], ["Si", 0.3301, 0.6647, 1.0], ["Si", 0.3284, 0.1623, 0.9988], ["Si", 0.4994, 0.504, 1.0], ["Si", 0.6655, 0.8318, 0.0004], ["Si", 0.5003, 0.9975, 0.0006], ["Si", 0.6698, 0.3284, 0.9997], ["Si", 0.8267, 0.6625, 0.9999], ["Si", 0.8338, 0.1651, 0.0006], ["C", 0.1651, 0.6658, 0.0143], ["C", 0.3333, 0.9992, 0.0137], ["C", 0.1638, 0.1648, 0.013], ["C", 0.3319, 0.4994, 0.0142], ["C", 0.4978, 0.8311, 0.014], ["C", 0.4999, 0.3323, 0.012], ["C", 0.6646, 0.6662, 0.0151], ["C", 0.8332, 0.9983, 0.0138], ["C", 0.6661, 0.1631, 0.0149], ["C", 0.8327, 0.4977, 0.0134], ["C", 0.9964, 0.8294, 0.0142], ["C", 0.999, 0.3329, 0.014], ["Si", 0.1661, 0.6662, 0.0571], ["Si", 0.3333, 0.9999, 0.057], ["Si", 0.1659, 0.1661, 0.0565], ["Si", 0.333, 0.4998, 0.0571], ["Si", 0.4993, 0.8326, 0.0572], ["Si", 0.4999, 0.3331, 0.0564], ["Si", 0.6663, 0.6667, 0.0575], ["Si", 0.8336, 0.9996, 0.057], ["Si", 0.6665, 0.1659, 0.0575], ["Si", 0.8335, 0.4996, 0.0569], ["Si", 0.999, 0.8325, 0.057], ["Si", 0.9999, 0.3333, 0.057], ["C", 0.1667, 0.5, 0.0714], ["C", 0.3333, 0.8333, 0.0714], ["C", 0.1667, 1.0, 0.0714], ["C", 0.3333, 0.3333, 0.0714], ["C", 0.5, 0.6667, 0.0714], ["C", 0.5, 0.1667, 0.0714], ["C", 0.6667, 0.5, 0.0714], ["C", 0.8333, 0.8333, 0.0714], ["C", 0.6667, 1.0, 0.0714], ["C", 0.8333, 0.3333, 0.0714], ["C", 0.0, 0.6667, 0.0714], ["C", 0.0, 0.1667, 0.0714], ["Si", 0.1667, 0.5, 0.1145], ["Si", 0.3333, 0.8333, 0.1145], ["Si", 0.1667, 1.0, 0.1145], ["Si", 0.3333, 0.3333, 0.1145], ["Si", 0.5, 0.6667, 0.1145], ["Si", 0.5, 0.1667, 0.1145], ["Si", 0.6667, 0.5, 0.1145], ["Si", 0.8333, 0.8333, 0.1145], ["Si", 0.6667, 1.0, 0.1145], ["Si", 0.8333, 0.3333, 0.1145], ["Si", 0.0, 0.6667, 0.1145], ["Si", 0.0, 0.1667, 0.1145], ["C", 0.1667, 0.6667, 0.1289], ["C", 0.3333, 0.0, 0.1289], ["C", 0.1667, 0.1667, 0.1289], ["C", 0.3333, 0.5, 0.1289], ["C", 0.5, 0.8333, 0.1289], ["C", 0.5, 0.3333, 0.1289], ["C", 0.6667, 0.6667, 0.1289], ["C", 0.8333, 0.0, 0.1289], ["C", 0.6667, 0.1667, 0.1289], ["C", 0.8333, 0.5, 0.1289], ["C", 0.0, 0.8333, 0.1289], ["C", 0.0, 0.3333, 0.1289], ["Si", 0.1667, 0.6667, 0.1718], ["Si", 0.3333, 0.0, 0.1718], ["Si", 0.1667, 0.1667, 0.1718], ["Si", 0.3333, 0.5, 0.1718], ["Si", 0.5, 0.8333, 0.1718], ["Si", 0.5, 0.3333, 0.1718], ["Si", 0.6667, 0.6667, 0.1718], ["Si", 0.8333, 0.0, 0.1718], ["Si", 0.6667, 0.1667, 0.1718], ["Si", 0.8333, 0.5, 0.1718], ["Si", 0.0, 0.8333, 0.1718], ["Si", 0.0, 0.3333, 0.1718], ["C", 1.0, 0.5, 0.186], ["C", 0.1667, 0.8333, 0.186], ["C", 0.0, 0.0, 0.186], ["C", 0.1667, 0.3333, 0.186], ["C", 0.3333, 0.6667, 0.186], ["C", 0.3333, 0.1667, 0.186], ["C", 0.5, 0.5, 0.186], ["C", 0.6667, 0.8333, 0.186], ["C", 0.5, 1.0, 0.186], ["C", 0.6667, 0.3333, 0.186], ["C", 0.8333, 0.6667, 0.186], ["C", 0.8333, 0.1667, 0.186], ["Si", 1.0, 0.5, 0.229], ["Si", 0.1667, 0.8333, 0.229], ["Si", 0.0, 0.0, 0.229], ["Si", 0.1667, 0.3333, 0.229], ["Si", 0.3333, 0.6667, 0.229], ["Si", 0.3333, 0.1667, 0.229], ["Si", 0.5, 0.5, 0.229], ["Si", 0.6667, 0.8333, 0.229], ["Si", 0.5, 1.0, 0.229], ["Si", 0.6667, 0.3333, 0.229], ["Si", 0.8333, 0.6667, 0.229], ["Si", 0.8333, 0.1667, 0.229], ["C", 0.1667, 0.6667, 0.2434], ["C", 0.3333, 0.0, 0.2434], ["C", 0.1667, 0.1667, 0.2434], ["C", 0.3333, 0.5, 0.2434], ["C", 0.5, 0.8333, 0.2434], ["C", 0.5, 0.3333, 0.2434], ["C", 0.6667, 0.6667, 0.2434], ["C", 0.8333, 0.0, 0.2434], ["C", 0.6667, 0.1667, 0.2434], ["C", 0.8333, 0.5, 0.2434], ["C", 0.0, 0.8333, 0.2434], ["C", 0.0, 0.3333, 0.2434], ["H", 0.1667, 0.6667, 0.2677], ["H", 0.3333, 0.0, 0.2677], ["H", 0.1667, 0.1667, 0.2677], ["H", 0.3333, 0.5, 0.2677], ["H", 0.5, 0.8333, 0.2677], ["H", 0.5, 0.3333, 0.2677], ["H", 0.6667, 0.6667, 0.2677], ["H", 0.8333, 0.0, 0.2677], ["H", 0.6667, 0.1667, 0.2677], ["H", 0.8333, 0.5, 0.2677], ["H", 0.0, 0.8333, 0.2677], ["H", 0.0, 0.3333, 0.2677], ["Y", 0.2166, 0.567, 0.7956], ["O", 0.1642, 0.8376, 0.9634], ["Ti", 0.6182, 0.6886, 0.9339], ["O", 0.3293, 0.2722, 0.9025], ["O", 0.0041, 0.4914, 0.6609], ["O", 0.6703, 0.3289, 0.7888], ["Ti", 0.8201, 0.5451, 0.7631], ["O", 0.1619, 0.6976, 0.9144], ["O", 0.0186, 0.1359, 0.8846], ["O", 0.943, 0.0537, 0.8251], ["O", 0.173, 0.4416, 0.9025], ["O", 0.5028, 0.9942, 0.7868], ["O", 0.6581, 0.8258, 0.9633], ["O", 0.7907, 0.7934, 0.907], ["O", 0.9096, 0.637, 0.8822], ["Y", 0.496, 0.3693, 0.8117], ["O", 0.8145, 0.2912, 0.8442], ["O", 0.2214, 0.7644, 0.7767], ["O", 0.7858, 0.1614, 0.7811], ["O", 0.6918, 0.334, 0.6606], ["Y", 0.2979, 0.9812, 0.7989], ["O", 0.5048, 0.5167, 0.9625], ["O", 0.9122, 0.7315, 0.7521], ["O", 0.9964, 0.9838, 0.9614], ["O", 0.0868, 0.1292, 0.7682], ["Y", 0.5656, 0.1102, 0.8657], ["O", 0.9973, 0.2154, 0.708], ["Ti", 0.1687, 0.5499, 0.9362], ["O", 0.1434, 0.9671, 0.9056], ["O", 0.565, 0.5835, 0.7182], ["Ti", 0.8324, 0.3294, 0.8043], ["O", 0.1642, 0.3453, 0.962], ["O", 0.7354, 0.8826, 0.7818], ["O", 0.0942, 0.6683, 0.7166], ["O", 0.8086, 0.6553, 0.9631], ["O", 0.0123, 0.5031, 0.9615], ["Y", 0.3977, 0.4813, 0.8817], ["Y", 0.9778, 0.774, 0.9313], ["Y", 0.6222, 0.4471, 0.6916], ["O", 0.6943, 0.0998, 0.714], ["O", 0.3517, 0.9282, 0.8748], ["Y", 0.2072, 0.1083, 0.8634], ["O", 0.6653, 0.8561, 0.6618], ["O", 0.2792, 0.3157, 0.7159], ["O", 0.3431, 0.6727, 0.6608], ["O", 0.1711, 0.0316, 0.7095], ["O", 0.1664, 0.5743, 0.8421], ["O", 0.7139, 0.0793, 0.9034], ["Ti", 0.7425, 0.6333, 0.8758], ["O", 0.5856, 0.4933, 0.8521], ["O", 0.8118, 0.1564, 0.6586], ["Y", 0.1405, 0.7383, 0.8652], ["O", 0.8294, 0.6578, 0.6638], ["O", 0.1082, 0.892, 0.8295], ["Y", 0.5527, 0.6531, 0.7617], ["O", 0.7793, 0.7755, 0.8471], ["Y", 0.5093, 0.3344, 0.9365], ["Ti", 0.6539, 0.0091, 0.6784], ["O", 0.4945, 0.692, 0.9081], ["Ti", 0.1164, 0.1769, 0.689], ["Y", 0.0594, 0.3368, 0.858], ["Ti", 0.6728, 0.1381, 0.9391], ["Y", 0.1262, 0.1685, 0.9311], ["Ti", 0.2606, 0.7566, 0.7361], ["O", 0.4931, 0.4919, 0.6598], ["Y", 0.8872, 0.8194, 0.8042], ["O", 0.3184, 0.6588, 0.9624], ["O", 0.1819, 0.8619, 0.6626], ["Ti", 0.5966, 0.9081, 0.8037], ["O", 0.8244, 0.1622, 0.963], ["O", 0.4569, 0.7181, 0.8017], ["O", 0.6904, 0.5831, 0.7871], ["O", 0.6344, 0.9663, 0.8428], ["O", 0.1782, 0.3326, 0.6606], ["O", 0.4998, 0.0126, 0.6601], ["O", 0.0326, 0.3306, 0.8036], ["Y", 0.0061, 0.7953, 0.6959], ["O", 0.3771, 0.1762, 0.7701], ["Y", 0.3603, 0.5351, 0.6925], ["Y", 0.5826, 0.1608, 0.7488], ["O", 0.9475, 0.5205, 0.7882], ["Ti", 0.2713, 0.2549, 0.7546], ["Y", 0.883, 0.3383, 0.6936], ["Y", 0.7998, 0.9628, 0.8747], ["O", 0.5107, 0.001, 0.962], ["O", 0.6111, 0.5276, 0.9086], ["O", 0.6744, 0.3084, 0.9622], ["O", 0.4838, 0.2172, 0.7101], ["O", 0.3215, 0.157, 0.961], ["O", 0.3782, 0.942, 0.7218], ["Ti", 0.3417, 0.057, 0.6915], ["O", 0.26, 0.3336, 0.8447], ["O", 0.3308, 0.1668, 0.6595], ["O", 0.3407, 0.6382, 0.7384], ["O", 0.0058, 0.0148, 0.6619], ["Ti", 0.9468, 0.1402, 0.7904], ["O", 0.4122, 0.1562, 0.835], ["Y", 0.3254, 0.9453, 0.9262], ["O", 0.7698, 0.4218, 0.7287], ["O", 0.5338, 0.1638, 0.9128], ["O", 0.3593, 0.4224, 0.7775]]}, "definitions": "The barrier for holes is the channel's valence edge less the insulator's, and that for electrons is the insulator's conduction edge less the channel's. By our own rule, the glass's valence edge passes over one filled level for every 20 anions, which in oxides usually puts it 0.2 to 0.7 eV under the highest, and with nitrogen can put it further. Its conduction edge passes over up to as many empty levels that are spread over fewer than ten atoms.", "run_times": ["r²SCAN and HSE06 on the channel's crystal (8 atoms): 8 s on 16 vCPUs (Intel Xeon).", "melt, quench and vibrations of the glass with PET-MAD, 6 runs (100 atoms): 2,021 to 2,573 s each on 4 vCPUs (AMD EPYC).", "r²SCAN relaxation of the glass in the DFT code, 6 runs (100 atoms): 117 to 569 s each on 16 vCPUs (AMD EPYC, Intel Xeon).", "levels of the glass in the DFT code, once with HSE06 and twice with dielectric-dependent PBE0, 6 runs (100 atoms): 233 to 410 s each on 16 vCPUs (AMD EPYC, Intel Xeon).", "melt and quench of the insulator on the channel with PET-MAD, 10 runs (269 atoms): 490 to 1,411 s each on 16 vCPUs (AMD EPYC, Intel Xeon).", "r²SCAN relaxation of the stack in the DFT code, 10 runs (365 atoms): 255 to 1,136 s each on 16 vCPUs (Intel Xeon)."]}